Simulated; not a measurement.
{"subject": "Diffusion of one F adatom on monolayer WS₂", "series": ["Adatoms on monolayer WS₂, in which the adatom changes", "F adatoms on free-standing monolayers, in which the monolayer changes"], "substrate": "The cell has W₁₆S₃₂ and one adatom, in 12.68 × 12.68 Å at 60°, and is 18.6 Å high. The sheet is free-standing, with no atom held, and its unstrained r²SCAN+rVV10 lattice constant is 3.170 Å. The clean slab was relaxed in each semilocal method, also from one random shake, which found nothing lower by over 0.02 eV.", "method": {"r²SCAN+rVV10": "Plane-wave PAW in the DFT code, with a cutoff of 570 eV (the middle of a smooth one), 2 × 2 k-points centred on Γ, Gaussian smearing of 0.01 eV extrapolated to zero, and a dipole correction. Spin is collinear, with a free moment. Each site and saddle is converged to 0.03 eV/Å on DFT's own forces, and each saddle's DFT curvature along its path is negative or nearly zero, unless a doubt says otherwise. Forces had an SCF tolerance of 1e-6 eV an atom, which is looser than the default. Each energy had the default, and the program's search for lower electronic states.", "rev-vdW-DF2": "Converged in the same way at its own lattice constant (+0.1%), with a cutoff of 510 eV. Its points began at r²SCAN+rVV10's, and it had no search of its own for other sites or paths.", "PBEsol": "Converged in the same way at its own lattice constant (-0.8%), with a cutoff of 510 eV. Its points began at r²SCAN+rVV10's, and it had no search of its own for other sites or paths.", "HSE06+D3(BJ)": "Single points on r²SCAN+rVV10's structures, at 510 eV, with the search for lower electronic states. D3 has its published weights, under which its coefficients can jump along a path, so the barriers are HSE06's without it. Only each route's highest saddle was repeated.", "search": "The learned potential PET-MAD-S v1.6.0, corrected to this case's 25 r²SCAN+rVV10 points, proposed the structures. From 6 unlike places it found 1 site and traced 2 paths between sites. Exchange with the surface's atoms isn't covered. Every energy here is DFT's, but which sites a saddle joins, and the stability of each point in other directions, rest on that corrected potential.", "left_out": "The energies have no zero-point or thermal part, and no spin–orbit coupling. The cell is neutral, and the surface has no defects but those named."}, "known_errors": ["Against 87 measured barriers on flat faces, mostly of metals, r²SCAN+rVV10's median error is 26% (0.08 eV), more often too high than too low, which misses our mark of 20%. Between cases that share an adatom or a substrate and differ by over 0.1 eV, it has the right order in 169 of 186 pairs, with a mean error of 47% of the mean difference. The measurements have errors too, and those of different laboratories sometimes differ severalfold. Only 9 of them aren't on metals (Ge(001), Si(001), TiO2(110), graphene), and there the median error is 31% (0.09 eV), or 26% in PBEsol.", "Against 26 measured adsorption energies of metal atoms, nearly all on metals, r²SCAN+rVV10's median error is 26% (0.53 eV; always guessing the measured median gives 15%), and it binds too strongly in 21. That misses our mark of 10%.", "A harder search from other starts, begun on another potential, was made for 10 random cases of this sort. It changed 1 of 8 barriers by over 0.03 eV (+0.03 eV), and 1 more had a value in only one of the searches. Rearranged structures are only met by chance, and it met one over 0.1 eV below the usual search's lowest in none of those cases. In one its lowest site was 0.4 eV (15%) higher.", "In 5 random cases on sheets, a wider cell changed barriers by a mean of 0.01 eV (2% of their mean size) and at most 0.02 eV, and adsorption energies by a mean of 0.03 eV (1% of their mean size) and at most 0.08 eV. In 1 case the larger cell gave no barrier."], "meanings": "An adsorption energy is from the clean slab and the free atom, and is negative where the atom binds. A barrier for hopping is the highest saddle on the lowest route that was found from the adatom's lowest site to a copy of it, less that site's energy. A structure counts as rearranged, and not as a site, if an atom of the slab has left its place, or if the adatom lies over 2 Å below where it would touch the slab from above (by covalent radii).", "energies_eV": {"barrier for hopping, in the easiest direction": {"r²SCAN+rVV10": 0.482, "rev-vdW-DF2": 0.364, "PBEsol": 0.436, "HSE06": 0.642}, "adsorption energy": {"r²SCAN+rVV10": -1.316, "rev-vdW-DF2": -1.666, "PBEsol": -1.829, "HSE06+D3(BJ)": -1.051}}, "agreement_between_methods": ["The barrier for hopping spans 0.278 eV among these 4 methods, or 58% of their mean size.", "The adsorption energy spans 0.778 eV among these 4 methods, or 53% of their mean size.", "They agree on the sign of each energy that more than one of them gives."], "rates_per_second": {"about": "At 25, 100, 250 and 400 °C, for crossing one copy of that saddle from the site that its barrier counts from, by transition-state theory with no tunnelling or recrossing. Every method takes r²SCAN+rVV10's prefactors, which treat the adatom alone, on a held slab, as a quantum harmonic oscillator. The prefactors haven't been checked against measurements, and an error of 0.1 eV in a barrier changes a rate 49-fold at 25 °C and 5.6-fold at 400 °C.", "hopping, in the easiest direction": {"prefactor": "5.3e12, 5.2e12, 5.1e12, 5.1e12 (from vibrations of 2.5, 2.8 and 8.3 THz at the site, and 2.6 and 4.4 THz across the saddle)", "r²SCAN+rVV10": "3.8e4, 1.6e6, 1.2e8, 1.3e9", "rev-vdW-DF2": "3.7e6, 6.3e7, 1.6e9, 9.6e9", "PBEsol": "2.3e5, 6.7e6, 3.2e8, 2.8e9", "HSE06": "7.5e1, 1.1e4, 3.3e6, 7.9e7", "fastest_over_slowest": "5.0e4, 5.7e3, 4.8e2, 1.2e2"}}, "routes_in_r²SCAN+rVV10": {"barrier for hopping, in the easiest direction": "Routes of this height span the whole plane. On the corrected potential one of them has 2 moves, of 1.9 and 1.3 Å, and advances by (1.6, -2.8) Å."}, "sites_and_saddles_in_r²SCAN+rVV10": {"lowest site": {"place": "0.7 Å from the site above S", "nearest_neighbours_A": "1 S at 1.87", "height_over_the_clean_slab's_outermost_atom_A": 1.7, "most_displaced_atom_of_the_slab": "S, by 0.04 Å", "adatom's_Bader_charge_e": -0.53, "adatom's_Hirshfeld_moment_muB": 0.31, "cell's_moment_muB": 1.0, "highest_filled_and_lowest_empty_level_at_the_sampled_k_points_from_the_vacuum_eV": {"r²SCAN+rVV10": [-6.06, -5.28], "HSE06+D3(BJ)": [-6.36, -4.99]}, "atoms_around_the_adatom_A": "F 0.00 0.00 0.00; S -0.61 -0.36 -1.73; S 0.96 2.38 -1.70; S 2.55 -0.38 -1.70; W -0.63 1.45 -3.26; W 0.95 -1.29 -3.26; S -2.22 2.37 -1.70; S 0.95 -3.13 -1.70; W -2.22 -1.30 -3.27; S -3.81 -0.38 -1.70"}, "saddle of the hop": {"energy_over_the_lowest_site_eV": 0.482, "place": "0.2 Å from a hexagon's centre", "nearest_neighbours_A": "2 S at 2.53, 1 S at 2.75, 1 W at 3.78, 2 W at 3.92", "height_over_the_clean_slab's_outermost_atom_A": 1.85, "most_displaced_atom_of_the_slab": "S, by 0.02 Å", "adatom's_Bader_charge_e": -0.54, "adatom's_Hirshfeld_moment_muB": 0.35, "cell's_moment_muB": 1.0, "highest_filled_and_lowest_empty_level_at_the_sampled_k_points_from_the_vacuum_eV": {"r²SCAN+rVV10": [-6.55, -6.43], "HSE06+D3(BJ)": [-6.71, -6.32]}, "adatom's_rough_share_of_the_motion_along_the_path": 0.84, "atoms_around_the_adatom_A": "F 0.00 0.00 0.00; S 1.40 -0.99 -1.86; S -0.17 1.71 -1.86; S -1.76 -1.01 -1.85; W 1.40 0.81 -3.42; W -0.17 -1.92 -3.41; W -1.75 0.81 -3.41; S 2.99 1.73 -1.85; S -0.18 -3.75 -1.84; S -3.34 1.73 -1.84"}}, "clean_surface": {"band_edges_on_a_Γ_centred_3x3_mesh_from_the_vacuum_eV": {"r²SCAN+rVV10": [-5.95, -3.98], "HSE06+D3(BJ)": [-6.12, -3.79]}, "the_same_at_the_k_points_of_the_adatom's_runs,_which_can_miss_the_edges": {"r²SCAN+rVV10": [-5.97, -3.7], "HSE06+D3(BJ)": [-6.19, -3.47]}}, "free_atom": {"moment_muB": {"r²SCAN+rVV10": 1.0, "rev-vdW-DF2": 1.0, "PBEsol": 1.0, "HSE06+D3(BJ)": 1.0}}, "run_times": ["r²SCAN+rVV10 scan of a sheet's lattice constant in the DFT code (3 atoms): 13 s on 8 vCPUs (AMD EPYC).", "r²SCAN+rVV10 relaxation of a clean slab (48 atoms): 66 s on 16 vCPUs (AMD EPYC).", "search for sites and paths on the learned potential PET-MAD-S v1.6.0 (49 atoms): 56 s on 8 vCPUs (AMD EPYC).", "r²SCAN+rVV10 single points that steer the search in the DFT code, 4 runs (49 atoms): 83 to 131 s each on 16 vCPUs (AMD EPYC, Intel Xeon).", "search for sites and paths on the learned potential PET-MAD-S v1.6.0, corrected to the DFT points so far, 3 runs (49 atoms): 96 to 140 s each on 8 vCPUs (AMD EPYC).", "r²SCAN+rVV10 points that settle a minimum, and its search for lower states, in the DFT code (49 atoms): 234 s on 16 vCPUs (AMD EPYC).", "r²SCAN+rVV10 points that settle a saddle, and its search for lower states, in the DFT code (49 atoms): 896 s on 16 vCPUs (AMD EPYC).", "r²SCAN+rVV10 single point of a clean slab, with the search for lower states, in the DFT code (48 atoms): 132 s on 16 vCPUs (Intel Xeon).", "r²SCAN+rVV10 states of a free atom in the DFT code (1 atoms): 36 s on 8 vCPUs (AMD EPYC).", "r²SCAN+rVV10 single point of a clean slab, for its band edges, in the DFT code (48 atoms): 16 s on 32 vCPUs (Intel Xeon).", "r²SCAN+rVV10 single points for the adatom's vibrations in the DFT code, 2 runs (49 atoms): 218 to 506 s each on 16 vCPUs (AMD EPYC, Intel Xeon).", "rev-vdW-DF2 scan of a sheet's lattice constant in the DFT code (3 atoms): 23 s on 8 vCPUs (AMD EPYC).", "rev-vdW-DF2 relaxation of a clean slab, 2 runs (48 atoms): 11 to 73 s each on 16 vCPUs (AMD EPYC, Intel Xeon 6975P-C).", "rev-vdW-DF2 single point of a clean slab, with the search for lower states, in the DFT code (48 atoms): 93 s on 16 vCPUs (AMD EPYC 9755).", "rev-vdW-DF2 states of a free atom in the DFT code (1 atoms): 24 s on 8 vCPUs (AMD EPYC).", "rev-vdW-DF2 points that settle a minimum, and its search for lower states, in the DFT code (49 atoms): 645 s on 16 vCPUs (Intel Xeon).", "rev-vdW-DF2 points that settle a saddle, and its search for lower states, in the DFT code (49 atoms): 1,605 s on 16 vCPUs (Intel Xeon).", "PBEsol scan of a sheet's lattice constant in the DFT code (3 atoms): 12 s on 8 vCPUs (AMD EPYC).", "PBEsol relaxation of a clean slab, 2 runs (48 atoms): 9 to 92 s each on 16 vCPUs (AMD EPYC, Intel Xeon).", "PBEsol single point of a clean slab, with the search for lower states, in the DFT code (48 atoms): 61 s on 16 vCPUs (AMD EPYC 9755).", "PBEsol states of a free atom in the DFT code (1 atoms): 11 s on 8 vCPUs (AMD EPYC).", "PBEsol points that settle a minimum, and its search for lower states, in the DFT code (49 atoms): 113 s on 16 vCPUs (AMD EPYC).", "PBEsol points that settle a saddle, and its search for lower states, in the DFT code (49 atoms): 518 s on 16 vCPUs (AMD EPYC).", "HSE06+D3(BJ) single point of a clean slab, with the search for lower states, in the DFT code (48 atoms): 31 s on one H100.", "HSE06+D3(BJ) states of a free atom in the DFT code (1 atoms): 23 s on 8 vCPUs (AMD EPYC).", "HSE06+D3(BJ) single point of a clean slab, for its band edges, in the DFT code (48 atoms): 32 s on 32 vCPUs (Intel Xeon).", "HSE06+D3(BJ) single points, with the search for lower states, in the DFT code (49 atoms): 64 s on one H100."]}